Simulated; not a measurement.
{"formula": "Cu2HgGeSe2S2", "space_group": "C2", "property": "point defect", "of": {"defect": "Cu vacancy"}, "method": {"name": "HSE06 supercell at one k-point, with the atoms held where r²SCAN left them after a search in PBEsol, and corrected for its size", "program": "VASP 6.6.1, with our DFT code for the band gap and the permittivities, and pydefect 0.10.1 for the correction", "known_error": "This sort of defect wasn't checked systematically, but donors' levels deeper than 0.1 eV were 0.3 eV from measured ones on average, and anion vacancies' 0.5 eV; those tests had no host whose gap r²SCAN closes."}, "notes": ["A shallow level's depth isn't the hybrid's own, since the model takes its mass and permittivity from the study in r²SCAN.", "The remaining notes are on the crystal's structure and ground state.", "The ground state's two gaps alone don't show whether spin–orbit coupling has inverted the bands.", "r²SCAN puts Cu's and Ag's filled d levels too high, so such a compound's gap is typically 0.6 to 1.1 eV too narrow, and can close."], "caution": "Some of these results are doubtful; see the notes after them.", "structure": {"cell": {"a": 12.11, "b": 5.64, "c": 5.656, "beta": 117.1}, "sites": [["Cu", "4c", 0.2505, 0, 0.2803], ["Hg", "2a", 0, 0.5024, 0], ["Ge", "2b", 0, 0.0176, 0.5], ["Se", "4c", 0.1398, 0.7805, 0.8652], ["S", "4c", 0.1323, 0.234, 0.4036]], "relaxed_in": "r²SCAN", "starting_structure": "a calculated one from the Open Quantum Materials Database"}, "values": {"host_band_gap_eV": 0.76, "stable_charges": [0, -1], "transition_levels": [{"charges": "0/-1", "above_valence_band_eV": 0.02, "below_conduction_band_eV": 0.74, "kind": "shallow acceptor"}]}, "ground_state": {"method": "r²SCAN", "program": "our DFT code", "energy_above_hull_meV_per_atom": 19, "magnetic_order": "none"}, "notes_on_the_results": {"notes": ["Charges from +1 to −1 were calculated, in a supercell of 48 atoms whose images lie 10.4 Å apart. There, at one mean-value k-point, away from Γ, VASP relaxed six defect structures with PBEsol, and then, with r²SCAN, the best at each charge that the defect held. A relaxation stops, often at its first step in the second functional, once it is predicted to gain under 4 meV more in the first or 8 meV in the second, and that gain is counted. One that runs out of steps may have up to 50 meV left. The size correction (after Kumagai and Oba) uses a static permittivity of 13.8 to 16.2 by axis, from our DFT code's perturbation theory with r²SCAN. That functional gives this crystal a direct gap of only 0.06 eV, so the permittivity is a rough one, from a coarse k-mesh that avoids the points of high symmetry.", "VASP then ran HSE06 on two of the defect's structures and on the perfect cell, with the atoms held. Those are the states that were stable in r²SCAN or might become so, and the hybrid hasn't tested any other charge. The valence-band top is the perfect cell's highest level, moved by r²SCAN's step from its k-point to the true top, and the gap of 0.8 eV is HSE06's by our DFT code. Spin–orbit coupling is left out, and may narrow that gap by up to a few tenths of an eV.", "As the Fermi level rises through the gap, the defect's charge goes from 0 to −1. (0/−1) is shallow: no deeper state of its hole was found, and a hydrogen-like model with a calculated band mass of 0.37 free-electron masses binds it by roughly 0.021 eV. No positive state was found to be stable in the gap.", "Counting from the valence-band top, the study from r²SCAN's energies, in the same gap, has (0/−1) shallow, about 0.021 eV from the valence-band top by a hydrogen-like model.", "At a charge of −1, its 2 nearest S (at first 2.27 Å away) move by under 0.05 Å on average, and its 2 nearest Se (at first 2.44 Å away) move about 0.1 Å inwards.", "In HSE06 some of the charge is in a band at a charge of 0, so that state is left out.", "These further numbers aren't settled. A state at a charge of 0 isn't counted, since some of the charge is in a band. If it is counted, then by HSE06's own states, at 0 and −1, (0/−1) lies 0.03 eV above the valence-band top. The energy of so spread a hole depends on the cell. At its one k-point, the perfect crystal's highest filled level lies 0.19 eV below the valence-band top, and the hole gains up to 0.13 eV by exchange with itself.", "With so narrow a gap in r²SCAN the bands are far from parabolic, so the band mass is rough, and so is a shallow level's depth."]}, "run_times": {"this_property": ["Our DFT code, r²SCAN single point (8 atoms, 60 k-points): 12 s on 4 vCPUs (AMD EPYC).", "Our DFT code, HSE06 single point with band energies, 2 runs (8 atoms, 5×5×5 k-mesh): 2.3 min (bands at 1 k-point) and 3.5 min (bands at 5 k-points) on 16 vCPUs (AMD EPYC).", "Our DFT code, HSE06 single point (8 atoms, 5×5×5 k-mesh): 1.7 min on 16 vCPUs (AMD EPYC).", "Our DFT code, r²SCAN single point with band energies (8 atoms, 5×5×5 k-mesh, bands at 4 k-points): 12 s on 4 vCPUs (AMD EPYC).", "Our DFT code, r²SCAN DFPT permittivity and Born charges with their ground state (8 atoms, 48 k-points): 2.6 min on 16 vCPUs (AMD EPYC).", "Our DFT code, r²SCAN DFPT Γ-point phonons with their ground state (8 atoms, 48 k-points): 14 min on 16 vCPUs (AMD EPYC).", "pydefect, finite-size charge corrections, 6 runs: 2 s each on 4 vCPUs (AMD EPYC), summing to 12 s.", "Its runs, timed or not, include those on the perfect crystal, and the semilocal search for the defect's structures."]}}